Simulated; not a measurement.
{"formula": "Hf6MnRu5", "space_group": "Immm", "property": "magnetic ground state among collinear orders", "method": {"name": "r²SCAN", "program": "dft", "known_error": "On metals of V to Ni other than oxides and halides in our tests, it told rightly whether a magnet has a net moment or is an antiferromagnet in 82 of 96, made strong magnets' net moments 14% too large on average, and gave moments to 13 of 22 that have no magnetic order. Its competing phases and elements may have used any of our builds. Put on one zero, their energies agreed within 0.13 meV per atom in nine of ten, but about one magnetic run in fifty ended in another state."}, "notes": ["The values leave out spin–orbit coupling."], "structure": {"cell": {"a": 4.549, "b": 6.434, "c": 13.64}, "sites": [["Hf", "4g", 0, 0.2456, 0], ["Hf", "8l", 0, 0.2523, 0.3353], ["Mn", "2b", 0, 0.5, 0.5], ["Ru", "2c", 0.5, 0.5, 0], ["Ru", "4i", 0, 0, 0.167], ["Ru", "4j", 0.5, 0, 0.3332]], "relaxed_in": "r²SCAN", "starting_structure": "a calculated one from the Alexandria database"}, "values": {"magnetic_order": "none", "kind_of_order_is_decided_in_this_method": true, "net_moment_μB_per_formula_unit": 0.0}, "ground_state": {"method": "r²SCAN", "program": "dft", "energy_above_hull_meV_per_atom": 19}, "notes_on_the_results": {"notes": ["No lower state came from starting with parallel or opposed spins."]}}